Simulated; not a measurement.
{"formula": "V5Fe4Ru", "space_group": "P4/mmm", "property": "electric field gradients and quadrupole couplings", "method": {"name": "r²SCAN", "program": "dft", "known_error": "In our tests on 74 crystals, none a known magnet or with a U, 83 quadrupole couplings lay typically 10% from the measured ones, but small ones can be far off, and in four salts with nearly degenerate d orbitals Fe's Mössbauer splittings were mostly 1.6 to 3 times too large."}, "notes": ["The gradients are for atoms at rest. Vzz is the tensor's principal value of largest size. A coupling is the size of eQVzz/h, for the isotope's tabulated quadrupole moment Q (Stone, IAEA, INDC(NDS)-0833, 2021). A site's number counts its element's sites in the structure's order.", "The gradients are those of the magnetic state, whose order, uneven filling of the orbitals or slight distortion can give a site a gradient or an asymmetry that the structure's symmetry forbids. Where it makes a site's atoms differ, the largest is given. An NQR line leaves out the hyperfine field of that order, which would split it.", "The remaining notes are on the crystal's structure and ground state.", "r²SCAN puts the magnetic metals Cr, Fe and Co too low in energy beside many of their compounds, so one that has been made can seem unstable, most of all where that element is among its competing phases.", "r²SCAN can give a metal moments that are too large, or that the real one lacks, and can choose the wrong order."], "caution": "Some of these results are doubtful; see the notes after them.", "structure": {"cell": {"a": 2.941, "c": 14.732}, "sites": [["V", "1a", 0, 0, 0], ["V", "2g", 0, 0, 0.1987], ["V", "2g", 0, 0, 0.3956], ["Fe", "2h", 0.5, 0.5, 0.0997], ["Fe", "2h", 0.5, 0.5, 0.299], ["Ru", "1d", 0.5, 0.5, 0.5]], "relaxed_in": "r²SCAN", "starting_structure": "a calculated one from the Alexandria database"}, "values": {"sites": {"V1": {"Vzz_1e21_V_per_m2": -0.1, "asymmetry": 0.0, "Vzz_axis": "along c", "isotope": "51V", "quadrupole_coupling_size_MHz": 0.12, "highest_NQR_line_MHz": 0.026}, "V2": {"Vzz_1e21_V_per_m2": -0.21, "asymmetry": 0.0, "Vzz_axis": "along c", "isotope": "51V", "quadrupole_coupling_size_MHz": 0.267, "highest_NQR_line_MHz": 0.057}, "V3": {"Vzz_1e21_V_per_m2": 0.4, "asymmetry": 0.0, "Vzz_axis": "along c", "isotope": "51V", "quadrupole_coupling_size_MHz": 0.507, "highest_NQR_line_MHz": 0.109}, "Fe1": {"Vzz_1e21_V_per_m2": 0.24, "asymmetry": 0.0}, "Fe2": {"Vzz_1e21_V_per_m2": 0.29, "asymmetry": 0.0}, "Ru": {"Vzz_1e21_V_per_m2": 1.51, "asymmetry": 0.0, "isotope": "101Ru", "quadrupole_coupling_size_MHz": 16.8, "highest_NQR_line_MHz": 5.05}}}, "ground_state": {"method": "r²SCAN", "program": "dft", "energy_above_hull_meV_per_atom": 104, "magnetic_order": "ferrimagnetic"}, "notes_on_the_results": {"notes": ["At V1, a coarser mesh of k-points changes the gradient by 21%.", "By Löwdin's projections, V1's d orbitals hold 3.96 electrons, and dxy + dx²−y² − (dxz + dyz)/2 − dz² is +0.01, with z along the axis of Vzz; V2's d orbitals hold 3.96 electrons, and dxy + dx²−y² − (dxz + dyz)/2 − dz² is −0.01, with z along the axis of Vzz; V3's d orbitals hold 3.91 electrons, and dxy + dx²−y² − (dxz + dyz)/2 − dz² is +0.01, with z along the axis of Vzz. These counts move charge from anions to cations, so they compare only between sites with like neighbours, and to about 0.03 electron. A positive imbalance makes Vzz more positive, but uneven p orbitals, which aren't counted, often outweigh it.", "At Fe1, Fe2 and Ru, a coarser mesh of k-points may change the gradient by up to a quarter, or by 0.04 × 10²¹ V/m² where it is small."]}, "run_times": {"this_property": ["r²SCAN single point with electric field gradients, 2 runs (10 atoms, spin-polarised): 88 s (1,350 k-points) and 3.5 min (3,136 k-points) on 16 vCPUs (Intel Xeon).", "r²SCAN single point (10 atoms, 676 k-points, spin-polarised): 3.2 min on 4 vCPUs (Intel Xeon).", "Together these used 93 vCPU-minutes."]}}